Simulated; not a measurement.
{"formula": "La5CoIn", "space_group": "P4/mmm", "property": "Bader charges", "method": {"name": "r²SCAN, with Bader's analysis of the density", "program": "our DFT code", "known_error": "In our tests on over 100 crystals, our DFT code's and VASP's mean charges of an element differed by 0.01 e in the median, and by about 0.3 e at most, in perchlorates, where our DFT code's match a calculation with all the electrons."}, "notes": ["A Bader charge is not an oxidation state: in a salt it's usually smaller, and in an alloy it also counts how the atoms share the space.", "Our own script averages the atoms' charges, and gives any maximum of the density on a bond between two like atoms of a non-metal or metalloid to those atoms.", "Electrons between the atoms, as in an electride, count as an atom's unless the density has a maximum there.", "The remaining notes are on the crystal's structure and ground state.", "r²SCAN puts the magnetic metals Cr, Fe and Co too low in energy beside many of their compounds, so one that has been made can seem unstable, most of all where that element is among its competing phases.", "r²SCAN can give a metal moments that are too large, or that the real one lacks, and can choose the wrong order."], "values": {"mean_charges_e": {"La": 0.72, "Co": -1.74, "In": -1.85}, "mean_basin_volumes_Å3": {"La": 28.7, "Co": 27.1, "In": 42.2}}, "structure": {"cell": {"a": 5.083, "c": 8.247}, "sites": [["La", "1a", 0, 0, 0], ["La", "4i", 0, 0.5, 0.307], ["Co", "1b", 0, 0, 0.5], ["In", "1c", 0.5, 0.5, 0]], "relaxed_in": "r²SCAN", "starting_structure": "a calculated one from the Alexandria database"}, "ground_state": {"method": "r²SCAN", "program": "our DFT code", "energy_above_hull_meV_per_atom": 64, "magnetic_order": "antiferromagnetic"}, "run_times": {"this_property": ["Our DFT code, r²SCAN single point with Bader charges (14 atoms, 200 k-points, spin-polarised): 42 s on 16 vCPUs (AMD EPYC)."]}}